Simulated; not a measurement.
{"formula": "CsLiGeP2", "space_group": "C2/m", "property": "Bader charges", "method": {"name": "r²SCAN+rVV10, with Bader's analysis of the density", "program": "our DFT code", "known_error": "In our tests on over 100 crystals, our DFT code's and VASP's mean charges of an element differed by 0.01 e in the median, and by about 0.3 e at most, in perchlorates, where our DFT code's match a calculation with all the electrons."}, "notes": ["Sites are numbered by element in the order of the structure's list, and are given only where an element's atoms differ by 0.05 e or more.", "A Bader charge is not an oxidation state: in a salt it's usually smaller, and in an alloy it also counts how the atoms share the space.", "Our own script averages the atoms' charges, and gives any maximum of the density on a bond between two like atoms of a non-metal or metalloid to those atoms."], "caution": "The crystal's structure or ground state is in some doubt; see the notes after the results.", "values": {"mean_charges_e": {"Cs": 0.75, "Li": 0.86, "Ge": 0.66, "P": -1.14}, "charges_of_unlike_sites_e": {"P1": -1.05, "P2": -1.22}, "mean_basin_volumes_Å3": {"Cs": 38.3, "Li": 3.4, "Ge": 17.5, "P": 33.4}}, "structure": {"cell": {"a": 13.213, "b": 3.891, "c": 9.982, "beta": 98.96}, "sites": [["Cs", "4i", 0.1471, 0, 0.1547], ["Li", "4i", 0.1896, 0, 0.5633], ["Ge", "4i", 0.4447, 0, 0.3485], ["P", "4i", 0.1144, 0, 0.7842], ["P", "4i", 0.3823, 0, 0.5578]], "relaxed_in": "r²SCAN+rVV10", "starting_structure": "a calculated one from the Alexandria database"}, "ground_state": {"method": "r²SCAN+rVV10", "program": "our DFT code", "energy_above_hull_meV_per_atom": 56, "magnetic_order": "none"}, "notes_on_the_results": {"notes": ["The remaining notes are on the crystal's structure and ground state.", "In r²SCAN+rVV10, a gap as narrow as this crystal's is often half the real one, or less."]}, "run_times": {"this_property": ["Our DFT code, r²SCAN+rVV10 single point with Bader charges (10 atoms, 160 k-points): 6 s on 16 vCPUs (AMD EPYC)."]}}